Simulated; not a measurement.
{"formula": "Tl5MnCl8", "space_group": "Cmmm", "property": "magnetic ground state among collinear orders", "method": {"name": "r²SCAN+U+rVV10 (U = 1.7 eV on Mn)", "program": "dft", "known_error": "On oxides and halides with a U in our tests, it told rightly whether a magnet has a net moment or is an antiferromagnet in 158 of 184, missed measured ordered moments by 0.3 μB on average, and gave an order to 10 of 11 that really have none. Its competing phases and elements may have used any of our builds. Put on one zero, their energies agreed within 0.13 meV per atom in nine of ten, but about one magnetic run in fifty ended in another state."}, "notes": ["The moments are spins alone, and a site's is that within a sphere whose radius is about 0.4 of its atom's shortest bond.", "A label such as Cl2 counts that element's sites, in the structure's order.", "The values with spin–orbit coupling rest on a further run, with no atom moved and the spins started along c. All the others leave it out.", "In our tests on five chlorides and bromides, the gap in r²SCAN with a U was up to 1.5 eV too narrow."], "caution": "Some of these results are doubtful; see the notes after them.", "structure": {"cell": {"a": 8.818, "b": 12.488, "c": 8.838}, "sites": [["Tl", "2a", 0, 0, 0], ["Tl", "8m", 0.25, 0.25, 0.2523], ["Mn", "2d", 0, 0, 0.5], ["Cl", "4i", 0, 0.2523, 0], ["Cl", "4j", 0, 0.21, 0.5], ["Cl", "8o", 0.1879, 0, 0.3152]], "relaxed_in": "r²SCAN+U+rVV10 (U = 1.7 eV on Mn)", "starting_structure": "a calculated one, made by putting other elements into a structure from the Materials Project or the Crystallography Open Database and relaxing it with the learned potential PET-OMat"}, "values": {"magnetic_order": "antiferromagnetic", "kind_of_order_is_decided_in_this_method": false, "net_moment_μB_per_formula_unit": 0.0, "site_moments_μB": {"Mn": [3.78, -3.78], "Cl2": [0.05, -0.05], "Cl3": [0.04, -0.04]}, "with_spin_orbit": {"sizes_of_spin_moments_μB": {"Mn": 3.79}}, "without_it_on_the_same_k_points": {"sizes_of_spin_moments_μB": {"Mn": 3.79}}, "list_of_orders": [{"order": "parallel spins", "energy_meV_per_magnetic_atom": 0}, {"order": "the ground state's order (spins opposed in none of the Mn–Mn pairs at 7.63 Å and all at 8.84 Å)", "energy_meV_per_magnetic_atom": 1.4}, {"order": "spins opposed in half of the Mn–Mn pairs at 7.63 Å and all at 8.84 Å", "energy_meV_per_magnetic_atom": 1.8}, {"order": "spins opposed in all of the Mn–Mn pairs at 7.63 Å and all at 8.84 Å", "energy_meV_per_magnetic_atom": 1.9}]}, "ground_state": {"method": "r²SCAN+U+rVV10", "program": "dft", "energy_above_hull_meV_per_atom": 115}, "notes_on_the_results": {"notes": ["By their coarse meshes of k-points, the list's energies can be several meV off.", "The magnetic order is undecided, since the lowest states are too close to rank with confidence. One of them has a net moment of 4.0 μB per formula unit, and the values are for another. Spins are parallel out to 8.82 Å, and opposed in all of the Mn–Mn pairs at 8.84 Å and in all at 11.68 Å. The spins form alternating (001) layers, 8.8 Å apart. With its spins parallel, the net moment is 4.00 μB per formula unit, which counts the spin outside the spheres too.", "This is the lowest state found from six collinear starts. The list's distances and energies, per Mn, are from rougher runs with fewer k-points, on the structure relaxed from parallel spins. With the two compared states relaxed and with the full k-points, this state lies 0.7 meV per Mn below parallel spins. The list leaves out further states, from +1.9 up.", "The electrons with a U may settle in several states, and this is the lowest that a search found in this cell.", "The ground state's band edges weren't searched for again with spin–orbit coupling, so its gap with that may be too wide."]}}